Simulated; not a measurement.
{"formula": "ZrCuGa", "space_group": "P6_3/mmc", "property": "relaxed structure and formation energy", "method": {"name": "r²SCAN", "program": "dft", "known_error": "On alloys and other crystals with few anions or none in our tests, it missed measured formation enthalpies by 0.05 eV per atom and volumes by 1.5% on average."}, "notes": ["A learned potential took the relaxation's first steps, and DFT finished it. No distortion of lower symmetry was looked for, except any that an order of spins or orbitals brings, so the crystal may be unstable against one.", "The hull is built from a list of measured and predicted phases of these elements, in the same method. Most of those were relaxed by a learned potential and then loosely by DFT, which in a few left the potential's cell as it was.", "In our tests the cohesive energies of 22 transition metals missed by 0.4 eV per atom on average, and a compound carries its elements' errors in proportion.", "The states at the Fermi level are averaged over about 0.1 eV.", "The formation energy is relative to ω-Zr (lower in r²SCAN than its usual form), fcc Cu and α-Ga.", "A real form can lie above another if it is made at high pressure or temperature. DFT can also misrank two forms, as r²SCAN puts rutile above anatase, and hcp Co above bcc."], "values": {"formation_energy_eV_per_atom": -0.487, "energy_above_hull_meV_per_atom": 25, "cohesive_energy_eV_per_atom": 4.63, "band_gap_eV": 0.0, "states_at_fermi_level_per_eV_per_atom": 0.74, "unenhanced_sommerfeld_coefficient_mJ_per_K2_per_mol_of_atoms": 1.75, "density_g_per_cm3": 7.54, "volume_Å3_per_atom": 16.47, "magnetic_order": "none", "dimensions_of_bonding": 3, "is_polar": false, "nearest_neighbours_Å": {"Cu–Ga": 2.42, "Zr–Cu": 2.91}, "neighbours": {"Zr": "6 Cu at 2.91 Å, 6 Ga at 2.91 Å and 2 Zr at 3.24 Å", "Cu": "3 Ga at 2.42 Å and 6 Zr at 2.91 Å", "Ga": "3 Cu at 2.42 Å and 6 Zr at 2.91 Å"}, "lowest_mixture_of_other_formulas": [{"formula": "Zr2CuGa2", "space_group": "C2/m", "share_of_atoms": 0.653, "formation_energy_eV_per_atom": -0.59, "structure_is_from": "Alexandria"}, {"formula": "Zr6Cu16Ga7", "space_group": "Fm-3m", "share_of_atoms": 0.299, "formation_energy_eV_per_atom": -0.352, "structure_is_by_analogy": true}, {"formula": "Zr14Cu51", "space_group": "P-6", "share_of_atoms": 0.048, "formation_energy_eV_per_atom": -0.176, "structure_is_from": "the Materials Project"}], "energy_above_that_mixture_meV_per_atom": 12}, "structure": {"cell": {"a": 4.195, "c": 6.484}, "sites": [["Zr", "2a", 0, 0, 0], ["Cu", "2c", "1/3", "2/3", 0.25], ["Ga", "2d", "1/3", "2/3", 0.75]], "relaxed_in": "r²SCAN", "before_relaxation": {"source": "a calculated one from the Materials Project", "space_group": "P6_3/mmc", "cell": {"a": 4.195, "c": 6.488}, "sites": [["Zr", "2a", 0, 0, 0], ["Cu", "2c", "1/3", "2/3", 0.25], ["Ga", "2d", "1/3", "2/3", 0.75]]}}, "notes_on_the_results": {"notes": ["The crystal lies 25 meV per atom above another structure of this formula, one built by analogy with a form of ZrAuGa, in space group P-6m2. That structure has a formation energy of −0.512 eV per atom and 16.5 Å³ per atom, and is listed with 6 atoms in its primitive cell. On its own mesh of k-points, that structure's gap is zero in r²SCAN.", "The relaxed crystal is itself among the listed phases, one from the Materials Project, and the Materials Project or the COD lists a sample in its space group.", "No lower state came from starting with parallel or opposed spins."]}, "run_times": {"relaxation_and_ground_state": ["r²SCAN single point, 11 runs: from 3 s (6 atoms, 486 k-points, light settings) to 56 s (12 atoms, 243 k-points, spin-polarised, light settings) on 4 vCPUs, summing to 3.6 min.", "r²SCAN single point, 6 runs (12 atoms, 300 k-points, spin-polarised, light settings): 18 to 47 s each on 16 vCPUs, summing to 3.3 min.", "r²SCAN relaxation (6 atoms, 486 k-points, 6 steps): 42 s on 4 vCPUs (Intel Xeon).", "r²SCAN single point with band energies (6 atoms, 600 k-points, bands at 188 k-points): 9 s on 4 vCPUs (AMD EPYC).", "Together these used 70 vCPU-minutes."]}}